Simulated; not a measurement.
{"material": "amorphous SiO₂/largely crystalline HfO₂ with an oxide layer of 50% Li and 50% Sn, at 3.6×10¹⁴ cations/cm²", "family": "thinner and thicker dipole layers between amorphous silica and largely crystalline hafnia", "design": {"dopant": "Sn", "codopant": "Li", "share": 50, "cations": 4}, "added_cations_1e14_per_cm2": {"Li": 1.81, "Sn": 1.81}, "method": "Learned potentials made this structure. NEP89 quenched the two films, and PET-MAD relaxed them, and then, with every mass set to 25 u, melted the middle of the stack at 5000 K, held it at 3200 K for 4.5 ps, cooled it to 1400 K in 9 ps and then to 100 K, and relaxed it. r²SCAN at 500 eV (PAW, Γ point, dipole correction) then relaxed it for up to 12 steps, towards 0.12 eV/Å. Atoms tagged 0 stayed where the potentials put them, and those tagged 2 moved as one body. The undoped stacks' and crystalline oxides' values were calculated beforehand in the DFT code, with the same PAW files. A threshold shift is the vacuum step of a blank, which is the same stack with a layer of HfO₂, less this stack's. The blank's layer has as many cations as this one. What HSE06 adds to the blank is taken from a blank with eight. No cell was tested for whether bonds still join the silica to the hafnia.", "check_against_measurements": "At this dose the method failed its check. With La, Al and Y, mean shifts from the blank were 0.165 V off, where predicting no shift gives 0.166, though the three came out in the measured order. From the stack with no layer, which wasn't the check's zero, they were 0.05 V off. The measured values were interpolated or scaled from other doses, and the other elements and quantities are unchecked at this one. No measured shift was compared for Li. No measured shift was compared for Sn.", "limits": "There is no silicon channel, gate metal or fixed charge, and the layer was put at the interface by hand. The potentials have no explicit long-range electrostatics. PET-MAD's energies favour large dipoles more than r²SCAN's do, so it probably exaggerates differences between layers. The slab's free faces can set its gap. The melt's height is fixed by an assumed volume for each oxide, which the added thickness mostly repeats.", "note": "This is one small glass. Its step scatters from glass to glass by 0.6 to 1.2 V, depending on the layer, so only the mean of many is a prediction. A state's shares are as the DFT code divides it among the atoms, and another division would give other shares.", "zero_of_the_shifts": "The blank only adds HfO₂ to HfO₂, which should shift nothing, yet its vacuum step lies 0.21 ± 0.05 V from that of the stack with no layer, for an unknown cause. So the zero of these shifts is unsure by about that much, and those from the blank were mostly more negative than the measured ones.", "threshold_shift_of_all_cells_V": {"mean": -0.306, "standard_error": 0.077, "cells": 124, "mean_from_the_stack_with_no_layer": -0.094}, "r2SCAN": {"vacuum_step_hafnia_less_silica_eV": -0.979, "slab_gap_eV": 3.763, "highest_filled_state_shares": {"Si": 0.0, "O": 0.95, "Hf": 0.05, "Sn": 0.0, "Li": 0.0}, "lowest_empty_state_shares": {"Si": 0.03, "O": 0.56, "Hf": 0.12, "Sn": 0.27, "Li": 0.02}, "threshold_shift_V": -0.733, "largest_force_left_eV_per_angstrom": 2.492, "dopants": {"Li": {"effective_coordination_number": 3.93, "oxygen_bond_angstrom": 2.132, "share_of_its_oxygens_on_Si": 0.12, "share_of_its_oxygens_on_Hf": 1.0}, "Sn": {"effective_coordination_number": 4.76, "oxygen_bond_angstrom": 2.011, "share_of_its_oxygens_on_Si": 0.3, "share_of_its_oxygens_on_Hf": 0.8}}, "Si_O_Si_bridges": 44, "oxygens_on_one_Si": 8, "O_O_bonds": 0}, "structure_from_the_learned_potentials": {"cell_angstrom": [10.5, 10.5, 28.0], "elements": "Si O Si O O O O Si Si Si O Si Si O O O O O Si O O O Si Si O O Si O O Si Si O Si O O O O O Si O O Si O O O O O Si Si O O O O Si Si O O O O O O Si Si O O O O Si O Si O O O Hf Hf O Hf Hf O Hf Hf O O O O O O O O O Hf Hf Hf O O O O O O O Hf Hf Hf Hf O O O O Hf O O O Hf O O Hf O O O O O Hf O O O O O Hf O O O O Hf O Hf Hf Hf Hf O O O O O Hf Sn O Li Li O Sn O O O", "tags": "111110010000110110011101010101100001001110000101001011000001110010111011222111211211211111222111121211121212111112122212112122121112111112111221111111111", "positions_angstrom": [[6.48, 6.901, 9.808], [4.068, 3.626, 15.203], [1.997, 5.922, 11.974], [3.031, 9.551, 13.628], [7.154, 0.359, 9.902], [4.228, 0.771, 6.134], [3.615, 0.023, 8.488], [0.147, 5.171, 9.741], [8.544, 1.323, 6.25], [1.654, 8.799, 6.754], [7.317, 7.693, 6.231], [6.32, 3.353, 6.286], [7.887, 4.358, 10.812], [7.016, 3.17, 10.143], [10.498, 6.438, 8.675], [7.02, 5.781, 10.863], [9.201, 4.496, 9.88], [3.289, 8.769, 6.585], [4.272, 9.977, 7.103], [6.723, 8.385, 10.4], [9.151, 10.483, 12.77], [8.199, 3.93, 12.313], [1.027, 1.058, 5.965], [5.675, 3.044, 9.281], [3.034, 5.487, 8.151], [4.578, 2.067, 9.878], [7.544, 6.204, 6.874], [0.973, 9.497, 11.822], [8.376, 9.32, 8.114], [1.66, 8.855, 13.171], [7.847, 9.992, 13.636], [3.107, 3.1, 7.26], [0.102, 6.146, 7.095], [7.594, 2.522, 5.701], [7.888, 10.376, 5.834], [0.48, 8.932, 18.352], [9.104, 5.886, 6.567], [1.35, 9.315, 8.296], [3.736, 1.078, 10.847], [9.65, 10.264, 10.154], [0.601, 5.737, 11.166], [2.081, 4.222, 7.795], [1.308, 1.248, 7.571], [0.946, 4.78, 6.788], [2.177, 1.953, 5.187], [3.516, 1.797, 12.269], [8.712, 1.345, 7.894], [6.29, 9.878, 10.921], [7.343, 9.203, 6.834], [6.665, 4.953, 6.293], [2.029, 7.318, 12.748], [1.139, 9.95, 5.707], [4.708, 10.249, 10.916], [3.959, 5.696, 9.458], [8.544, 0.18, 9.018], [5.803, 9.532, 7.226], [6.145, 2.661, 7.764], [0.892, 7.412, 6.446], [7.179, 6.339, 8.452], [7.529, 0.327, 14.964], [1.2, 4.02, 9.173], [9.876, 9.555, 11.64], [2.012, 0.276, 8.682], [4.918, 3.121, 5.449], [3.148, 5.775, 10.833], [10.025, 1.533, 5.605], [2.204, 0.863, 10.185], [8.901, 7.197, 13.343], [5.0, 4.489, 9.349], [3.613, 2.255, 5.96], [4.894, 7.004, 9.442], [8.963, 9.154, 16.701], [2.083, 9.737, 20.964], [9.089, 8.066, 22.094], [0.35, 5.629, 20.486], [7.279, 6.677, 18.685], [9.134, 2.689, 19.974], [0.88, 2.73, 16.562], [9.098, 4.64, 20.992], [3.838, 5.229, 16.583], [5.907, 8.51, 18.759], [7.34, 6.821, 22.222], [8.211, 8.466, 14.196], [7.4, 1.493, 19.826], [5.587, 1.674, 21.669], [8.671, 6.504, 16.514], [7.765, 9.283, 18.832], [4.524, 0.358, 15.901], [2.3, 1.984, 17.825], [1.438, 2.421, 14.708], [3.83, 0.338, 21.501], [7.331, 0.338, 21.513], [5.586, 8.074, 22.088], [3.815, 8.881, 18.623], [3.857, 1.175, 19.676], [0.575, 9.085, 14.34], [6.698, 9.992, 12.486], [3.841, 9.26, 22.804], [7.58, 6.234, 13.664], [9.09, 1.67, 21.684], [0.386, 9.588, 16.273], [2.933, 3.06, 13.713], [3.715, 0.308, 17.783], [3.85, 5.633, 20.484], [3.827, 3.66, 19.625], [2.088, 1.674, 21.666], [5.413, 7.936, 14.357], [2.078, 7.167, 20.288], [10.492, 5.776, 15.913], [0.909, 7.436, 16.38], [9.681, 3.918, 16.51], [5.558, 3.086, 17.662], [2.057, 2.709, 19.875], [5.6, 4.646, 20.981], [3.5, 7.136, 16.176], [0.328, 0.336, 21.511], [5.58, 7.166, 20.282], [3.839, 6.819, 22.225], [1.796, 4.72, 16.356], [0.335, 9.256, 22.813], [5.716, 0.099, 18.192], [9.137, 7.712, 18.244], [7.329, 9.259, 22.813], [3.542, 5.981, 18.469], [2.099, 4.644, 20.983], [0.34, 6.815, 22.231], [7.489, 3.92, 19.195], [7.354, 5.63, 20.484], [0.355, 3.734, 19.322], [7.979, 1.904, 17.224], [2.236, 4.722, 13.004], [5.588, 9.739, 20.952], [7.448, 0.002, 17.09], [2.441, 9.546, 16.663], [7.336, 3.823, 17.0], [6.811, 7.121, 15.476], [5.651, 2.784, 19.761], [2.085, 8.069, 22.093], [10.099, 6.37, 14.026], [10.411, 1.007, 16.342], [0.238, 1.322, 19.75], [9.092, 7.163, 20.286], [9.083, 9.733, 20.967], [2.098, 7.685, 18.088], [6.546, 4.327, 13.453], [0.274, 6.313, 18.546], [8.655, 1.944, 15.319], [5.261, 2.227, 15.796], [7.196, 3.296, 15.085], [4.008, 8.975, 15.242], [5.944, 5.477, 16.241], [6.236, 8.548, 16.763], [9.293, 8.001, 11.941]]}, "structure_after_r2SCAN": {"cell_angstrom": [10.5, 10.5, 28.0], "elements": "Si O Si O O O O Si Si Si O Si Si O O O O O Si O O O Si Si O O Si O O Si Si O Si O O O O O Si O O Si O O O O O Si Si O O O O Si Si O O O O O O Si Si O O O O Si O Si O O O Hf Hf O Hf Hf O Hf Hf O O O O O O O O O Hf Hf Hf O O O O O O O Hf Hf Hf Hf O O O O Hf O O O Hf O O Hf O O O O O Hf O O O O O Hf O O O O Hf O Hf Hf Hf Hf O O O O O Hf Sn O Li Li O Sn O O O", "tags": "111110010000110110011101010101100001001110000101001011000001110010111011222111211211211111222111121211121212111112122212112122121112111112111221111111111", "positions_angstrom": [[6.456, 6.958, 9.789], [5.051, 4.036, 14.245], [2.155, 5.945, 11.954], [3.389, 9.568, 13.43], [7.215, 0.384, 9.935], [4.228, 0.771, 6.134], [3.615, 0.023, 8.488], [0.175, 5.23, 9.79], [8.544, 1.323, 6.25], [1.654, 8.799, 6.754], [7.317, 7.693, 6.231], [6.32, 3.353, 6.286], [7.767, 4.439, 10.876], [7.148, 3.22, 9.999], [10.498, 6.438, 8.675], [6.902, 5.836, 10.881], [9.246, 4.654, 10.254], [3.289, 8.769, 6.585], [4.272, 9.977, 7.103], [6.696, 8.422, 10.448], [9.47, 10.623, 12.65], [7.708, 3.857, 12.37], [1.027, 1.058, 5.965], [5.742, 3.073, 9.25], [3.034, 5.487, 8.151], [4.661, 2.081, 9.824], [7.544, 6.204, 6.874], [1.217, 9.447, 11.666], [8.376, 9.32, 8.114], [1.996, 8.892, 13.009], [8.184, 10.203, 13.572], [3.107, 3.1, 7.26], [0.102, 6.146, 7.095], [7.594, 2.522, 5.701], [7.888, 10.376, 5.834], [0.89, 8.916, 18.13], [9.104, 5.886, 6.567], [1.35, 9.315, 8.296], [3.804, 1.115, 10.778], [9.783, 10.361, 10.04], [0.804, 5.963, 11.079], [2.081, 4.222, 7.795], [1.308, 1.248, 7.571], [0.946, 4.78, 6.788], [2.177, 1.953, 5.187], [3.597, 1.952, 12.151], [8.712, 1.345, 7.894], [6.386, 9.939, 10.997], [7.343, 9.203, 6.834], [6.665, 4.953, 6.293], [2.423, 7.342, 12.7], [1.139, 9.95, 5.707], [4.808, 10.326, 10.99], [4.004, 5.674, 9.428], [8.544, 0.18, 9.018], [5.803, 9.532, 7.226], [6.145, 2.661, 7.764], [0.892, 7.412, 6.446], [7.179, 6.339, 8.452], [7.987, 0.473, 14.983], [1.17, 4.047, 9.182], [10.118, 9.659, 11.489], [2.012, 0.276, 8.682], [4.918, 3.121, 5.449], [3.365, 5.55, 10.919], [10.025, 1.533, 5.605], [2.257, 0.918, 10.168], [9.173, 7.304, 13.064], [5.079, 4.517, 9.269], [3.613, 2.255, 5.96], [4.869, 7.037, 9.404], [9.291, 9.089, 16.494], [2.636, 9.725, 20.726], [9.642, 8.054, 21.856], [0.903, 5.617, 20.248], [7.927, 6.204, 18.295], [9.676, 2.634, 19.709], [1.416, 2.75, 16.459], [9.652, 4.627, 20.753], [4.484, 5.364, 16.444], [6.276, 8.753, 18.75], [7.893, 6.808, 21.984], [8.633, 8.623, 13.978], [7.975, 1.304, 19.515], [6.14, 1.661, 21.43], [9.249, 6.396, 16.209], [8.202, 9.183, 18.7], [4.852, 0.515, 15.652], [2.868, 2.027, 17.683], [2.23, 2.285, 14.752], [4.383, 0.326, 21.263], [7.884, 0.325, 21.274], [6.14, 8.062, 21.849], [4.24, 9.068, 18.489], [4.441, 1.216, 19.465], [0.931, 9.18, 14.18], [6.947, 10.162, 12.51], [4.395, 9.248, 22.566], [7.873, 6.376, 13.46], [9.643, 1.657, 21.446], [0.766, 9.607, 16.096], [3.299, 3.242, 13.55], [4.152, 0.415, 17.513], [4.403, 5.62, 20.246], [4.368, 3.667, 19.406], [2.642, 1.661, 21.428], [5.957, 8.188, 14.245], [2.631, 7.155, 20.049], [11.079, 5.809, 15.415], [1.322, 7.451, 16.157], [10.416, 4.006, 16.111], [5.982, 3.888, 17.291], [2.613, 2.725, 19.686], [6.153, 4.634, 20.743], [3.977, 7.263, 16.049], [0.882, 0.323, 21.273], [6.133, 7.154, 20.044], [4.392, 6.806, 21.987], [2.594, 4.748, 16.009], [0.888, 9.243, 22.574], [6.23, 0.405, 17.859], [9.7, 7.619, 18.016], [7.882, 9.246, 22.575], [4.131, 6.081, 18.266], [2.652, 4.631, 20.745], [0.893, 6.803, 21.993], [7.955, 3.777, 19.153], [7.908, 5.618, 20.246], [0.898, 3.696, 18.983], [8.583, 2.263, 17.261], [2.135, 4.747, 13.058], [6.142, 9.726, 20.714], [8.126, 0.298, 17.258], [2.83, 9.603, 16.481], [7.936, 4.35, 17.018], [7.515, 7.663, 15.385], [6.132, 2.768, 19.612], [2.639, 8.057, 21.855], [10.43, 6.498, 13.666], [10.834, 1.061, 16.286], [0.799, 1.302, 19.514], [9.645, 7.15, 20.048], [9.636, 9.721, 20.729], [2.582, 7.738, 17.864], [6.905, 4.679, 13.898], [0.86, 6.318, 18.336], [9.16, 2.19, 15.339], [6.149, 2.257, 15.583], [7.831, 3.47, 15.185], [4.43, 9.092, 15.033], [6.526, 5.804, 15.586], [6.483, 8.601, 16.776], [9.459, 8.129, 11.678]]}, "run_times": ["melt and quench of 2 cells with the learned potential PET-MAD, 64 runs (153 atoms): 2,410 to 6,810 s each on 4 vCPUs (AMD EPYC, Intel Xeon).", "r²SCAN relaxation, 128 runs (153 atoms): 100 to 807 s each on 16 vCPUs (AMD EPYC, Intel Xeon).", "HSE06 single point, 4 runs (153 atoms): 536 to 932 s each on 16 vCPUs (AMD EPYC, Intel Xeon)."]}